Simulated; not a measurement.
{"subject": "A step of wet etching: the Ge–N bond of Ge(OH)₃–NHGe(OH)₃, attacked in water by OH⁻, with 3 further water molecules", "context": "The cluster is a free molecule that stands for one site of the oxidised surface of a nitride of Ge, with no lattice to hold it. The etchant is met in TMAH, KOH and ammonia baths. Clusters and etchants are crossed systematically, so this needn't be a workable etch, and one step's rate isn't a film's etch rate.", "cluster_smiles": "[OH][Ge]([OH])([OH])[NH:2][Ge:1]([OH])([OH])[OH]", "etchant_smiles": "[OH-:3]", "numbered_atoms": "1 is the centre, 2 leaves it, and 3 or an atom like it attacks. Protons on N, O, S and halogens are free to move, so the names are of the starting forms.", "total_charge": -1, "method": {"search": "A learned potential (OrbMol-v2), with a correction for the solvent that we fitted to DFT, searched at random for the complexes, intermediates and saddles, with protons passing directly or by way of the other molecules. It kept only paths on which the named etchant breaks the named bond, though a water may bind the centre too, and which leave the cluster's other bonds whole. So an attack by another of the molecules, on another bond or on a capping group may be faster. Most of that search ran on a quicker network that we taught to copy the potential, which then refined the lowest. All structures are closed shells, so no path by way of radicals, or of the solid's own electrons and holes, was searched.", "structures_and_vibrations": "B3LYP-D4 in PySCF, in a C-PCM continuum of water with SMD's radii (but at least 2 Å for metals), then converged the lowest candidates, followed each saddle downhill to both its ends by relaxations in short steps, and gave the vibrations, by differences of its forces. Its basis is def2-SVP on H to F, and def2-TZVP on heavier atoms without the main groups' f functions, with diffuse functions on N, chalcogens and halogens. Every structure, vibration and energy here is from DFT or beyond. ", "energies": "Final energies are single points by PySCF, in the def2-TZVPD basis with density fitting, in SMD's continuum of water at 25 °C, with SMD18's radii for Br and I and at least 2 Å for each metal. Elements past Kr have def2's scalar-relativistic core potentials, and there is no other relativity, no spin–orbit coupling and no counterpoise correction. The second continuum is C-PCM, with 1.2 times the van der Waals radii (1.32 Å for H, and at least 2.4 Å for metals) and no surface tensions. The values in a vacuum are on the same structures. There most ions with two or more negative charges don't bind their last electrons, which only the basis holds in. CCSD(T) is a composite estimate of its basis limit in a vacuum, with ωB97M-V's solvation energy added: Hartree–Fock in quadruple zeta, MP2's correlation extrapolated from triple and quadruple zeta (both by PySCF), and Psi4's DLPNO-CCSD(T) less its local MP2 in triple zeta, with its normal cut-offs, but for a tight one on pairs and looser ones on triples. The bases are jun-cc-pV(n+d)Z for H, B to F and Al to Cl, cc-pwCVnZ for the d block, and aug-cc-pwCVnZ less its highest diffuse shell for the heavier p block, with core potentials from Cu on. The d block's outer cores and the heavier p block's d shells are correlated, and other cores are frozen. On 14 small reactions of ours, the local approximation was 0.014 eV (0.6% of their mean size) from canonical CCSD(T) on average, and at most 0.04 eV (3%), and bound every complex a little too weakly.", "charges_and_bond_orders": "Charges, Wiberg's bond orders (both in intrinsic atomic orbitals) and frontier levels are ωB97M-V's in SMD. Atoms are numbered by their lines in that point's own structure, and angles are in degrees.", "free_energies": "A free energy adds to each method's energy the zero-point and thermal terms of a rigid rotor and harmonic oscillator, with Grimme's free-rotor entropy for soft modes, at 1 mol/L. Each state is the lowest arrangement that was found for it, with no symmetry number or entropy of conformers, so values are for one bond. Changes of conformer and of hydrogen bonds, the moves of protons away from an intermediate's centre or within the reactants' and products' complexes, and a metal's uptake of water are all taken to be fast.", "barriers_and_rates": "The barrier is the largest rise in free energy along the path, from the separate reactants, their complex, or any intermediate that is reached before that rise's top. B3LYP-D4, with estimated thermal terms, judges which minima off the path are so reached. But where such a minimum seemed deep enough to raise the barrier, and its way in lay within about 30 kJ/mol of that top, ωB97M-V at 25 °C settles it for all methods. Every method's barrier is along the path that is lowest by ωB97M-V, which needn't be its own lowest. Rates are Eyring's, with no tunnelling or recrossing. The continuum is that of pure water at 25 °C at every temperature, which is a rough stand-in for a hot or concentrated bath, and its own entropy is counted in the energy. Bringing molecules together costs a gas's entropy here, so a barrier from the separate reactants probably grows too fast with temperature, by roughly 15 kJ/mol in 100 K, and these rates give no reliable activation energy."}, "known_errors": "These calculations missed their check against measurements, in every method. On 31 measured rates of molecules in water, ωB97M-V's barriers are 13 kJ/mol (17%) off on average, which is over a hundredfold in rate. It orders 49 of 53 clearly different pairs of molecules' rates rightly, but its differences are about as far off as the measured ones are large. Against 19 etch rates of Si, Ge and their compounds, each taken as one site's barrier, it's 27 kJ/mol (30%) off, and orders only 16 of 21 clear pairs rightly, so it doesn't predict selectivities. Its 22 activation energies are 30 kJ/mol (51%) too low on average. No molecule tested an oxidation, fluoride's attack on Si, or any bond of Si or Ge but Si–O, and nothing tested HfO₂, ZrO₂, a low-k film or any III–V compound but AlN. Water's own path also runs in such a bath, so a barrier above water's doesn't mean that this etchant slows the step. In our own tests, three new searches in place of the one, with an earlier and less thorough way of following them up, moved 102 barriers by 4 kJ/mol (6%) on average, 13 of them by over 10, and by at most 26. Converging and vibrating the structures again in a triple-zeta basis on every atom moved 21 smaller cases' barriers by 1.2 kJ/mol (1.4%) on average, and by at most 4. The forces leave out the grid's response. Adding it, on a finer grid, moved 34 structures' free energies by 0.3 kJ/mol on average (0.4% of a typical barrier), and by at most 3.", "separate_reactants": {"about": "The zero of every level is the cluster alone at 1 mol/L, and the etchant together with its waters at 1 mol/L, each in the continuum.", "cluster": {"centre": "Ge6", "centre's_charge": 1.75, "centre's_neighbours": [{"atoms": "Ge6–N5", "group": "NH(Ge), which leaves", "length_ang": 1.818, "bond_order": 0.82, "charge": -1.1, "hydrogen_bonds_accepted": 0}, {"atoms": "Ge6–O7", "group": "OH", "length_ang": 1.779, "bond_order": 0.77, "charge": -0.89, "hydrogen_bonds_accepted": 0, "angle_from_the_leaving_atom": 110}, {"atoms": "Ge6–O8", "group": "OH", "length_ang": 1.785, "bond_order": 0.76, "charge": -0.88, "hydrogen_bonds_accepted": 0, "angle_from_the_leaving_atom": 115}, {"atoms": "Ge6–O9", "group": "OH", "length_ang": 1.782, "bond_order": 0.76, "charge": -0.88, "hydrogen_bonds_accepted": 0, "angle_from_the_leaving_atom": 108}], "highest_filled_eV": -10.398, "lowest_empty_eV": 0.372}, "etchant_with_its_waters": {"molecules": "OH⁻ + 3 H₂O", "highest_filled_eV": -9.85}}, "mechanism": "associative: the centre takes a new group, and the bond breaks afterwards", "lowest_path_found": [{"point": "the reactants' complex", "molecules": "Ge₂H₆NO₆⁻ + 4 H₂O", "free_energy_at_25_C_kJ_per_mol": {"ωB97M-V": -14.0, "PBE0-D3(BJ)": -17.6, "r²SCAN-D4": -25.8, "LC-ωPBE-D3(BJ)": -6.0, "ωB97M-V in C-PCM": -26.9}, "energy_without_thermal_terms_by_ωB97M-V_kJ_per_mol": -98.7, "centre": "Ge6", "centre's_charge": 1.72, "centre's_neighbours": [{"atoms": "Ge6–N5", "group": "NH(Ge), which leaves", "length_ang": 1.812, "bond_order": 0.84, "charge": -1.12, "hydrogen_bonds_accepted": 0}, {"atoms": "Ge6–O7", "group": "OH", "length_ang": 1.788, "bond_order": 0.74, "charge": -0.87, "hydrogen_bonds_accepted": 1, "angle_from_the_leaving_atom": 110}, {"atoms": "Ge6–O8", "group": "OH", "length_ang": 1.785, "bond_order": 0.77, "charge": -0.88, "hydrogen_bonds_accepted": 0, "angle_from_the_leaving_atom": 111}, {"atoms": "Ge6–O9", "group": "OH", "length_ang": 1.781, "bond_order": 0.77, "charge": -0.9, "hydrogen_bonds_accepted": 0, "angle_from_the_leaving_atom": 116}]}, {"point": "saddle 1", "what": "Between the two ends of its descents, Ge6–O10 forms and H16 moves from O10 to O4.", "unstable_mode_per_cm": "631i", "that_mode_mostly_changes": ["O4–H16", "O10–H16"], "free_energy_at_25_C_kJ_per_mol": {"ωB97M-V": 5.6, "PBE0-D3(BJ)": 5.8, "r²SCAN-D4": -8.1, "LC-ωPBE-D3(BJ)": 14.2, "ωB97M-V in C-PCM": -5.3}, "energy_without_thermal_terms_by_ωB97M-V_kJ_per_mol": -73.7, "centre": "Ge6", "centre's_charge": 1.67, "centre's_neighbours": [{"atoms": "Ge6–N5", "group": "NH(Ge), which leaves", "length_ang": 1.841, "bond_order": 0.79, "charge": -1.11, "hydrogen_bonds_accepted": 0}, {"atoms": "Ge6–O7", "group": "OH", "length_ang": 1.821, "bond_order": 0.69, "charge": -0.91, "hydrogen_bonds_accepted": 0, "angle_from_the_leaving_atom": 122}, {"atoms": "Ge6–O8", "group": "OH", "length_ang": 1.815, "bond_order": 0.71, "charge": -0.91, "hydrogen_bonds_accepted": 0, "angle_from_the_leaving_atom": 121}, {"atoms": "Ge6–O9", "group": "OH", "length_ang": 1.867, "bond_order": 0.62, "charge": -0.94, "hydrogen_bonds_accepted": 0, "angle_from_the_leaving_atom": 92}, {"atoms": "Ge6–O10", "group": "OH₂", "length_ang": 2.074, "bond_order": 0.39, "charge": -0.79, "hydrogen_bonds_accepted": 0, "angle_from_the_leaving_atom": 90}], "other_changing_bonds": [{"atoms": "O4–H16", "length_ang": 1.265, "bond_order": 0.37}, {"atoms": "O10–H16", "length_ang": 1.164, "bond_order": 0.47}]}, {"point": "intermediate 1", "what": "an adduct", "molecules": "Ge₂H₈NO₇⁻ + 3 H₂O", "free_energy_at_25_C_kJ_per_mol": {"ωB97M-V": -18.5, "PBE0-D3(BJ)": -12.7, "r²SCAN-D4": -25.1, "LC-ωPBE-D3(BJ)": -6.7, "ωB97M-V in C-PCM": -30.9}, "energy_without_thermal_terms_by_ωB97M-V_kJ_per_mol": -110.9, "centre": "Ge6", "centre's_charge": 1.66, "centre's_neighbours": [{"atoms": "Ge6–N5", "group": "NH(Ge), which leaves", "length_ang": 1.863, "bond_order": 0.75, "charge": -1.09, "hydrogen_bonds_accepted": 0}, {"atoms": "Ge6–O7", "group": "OH", "length_ang": 1.826, "bond_order": 0.7, "charge": -0.89, "hydrogen_bonds_accepted": 0, "angle_from_the_leaving_atom": 122}, {"atoms": "Ge6–O8", "group": "OH", "length_ang": 1.901, "bond_order": 0.56, "charge": -0.88, "hydrogen_bonds_accepted": 1, "angle_from_the_leaving_atom": 90}, {"atoms": "Ge6–O9", "group": "OH", "length_ang": 1.936, "bond_order": 0.53, "charge": -0.89, "hydrogen_bonds_accepted": 1, "angle_from_the_leaving_atom": 93}, {"atoms": "Ge6–O10", "group": "OH", "length_ang": 1.837, "bond_order": 0.65, "charge": -0.87, "hydrogen_bonds_accepted": 1, "angle_from_the_leaving_atom": 119}]}, {"point": "saddle 2", "what": "Between the two ends of its descents, H23 moves from O11 to N5.", "unstable_mode_per_cm": "1009i", "that_mode_mostly_changes": ["O11–H23", "N5–H23"], "free_energy_at_25_C_kJ_per_mol": {"ωB97M-V": 10.3, "PBE0-D3(BJ)": 6.7, "r²SCAN-D4": -9.8, "LC-ωPBE-D3(BJ)": 18.0, "ωB97M-V in C-PCM": -1.7}, "energy_without_thermal_terms_by_ωB97M-V_kJ_per_mol": -68.7, "centre": "Ge6", "centre's_charge": 1.68, "centre's_neighbours": [{"atoms": "Ge6–N5", "group": "NH₂(Ge), which leaves", "length_ang": 2.021, "bond_order": 0.52, "charge": -0.98, "hydrogen_bonds_accepted": 0}, {"atoms": "Ge6–O7", "group": "OH", "length_ang": 1.839, "bond_order": 0.66, "charge": -0.87, "hydrogen_bonds_accepted": 1, "angle_from_the_leaving_atom": 88}, {"atoms": "Ge6–O8", "group": "OH", "length_ang": 1.827, "bond_order": 0.69, "charge": -0.91, "hydrogen_bonds_accepted": 0, "angle_from_the_leaving_atom": 86}, {"atoms": "Ge6–O9", "group": "OH", "length_ang": 1.809, "bond_order": 0.72, "charge": -0.91, "hydrogen_bonds_accepted": 0, "angle_from_the_leaving_atom": 94}, {"atoms": "Ge6–O10", "group": "OH", "length_ang": 1.885, "bond_order": 0.61, "charge": -0.94, "hydrogen_bonds_accepted": 0, "angle_from_the_leaving_atom": 174}], "other_changing_bonds": [{"atoms": "N5–H23", "length_ang": 1.26, "bond_order": 0.47}, {"atoms": "O11–H23", "length_ang": 1.26, "bond_order": 0.39}]}, {"point": "intermediate 2", "what": "an adduct", "molecules": "Ge₂H₈NO₇⁻ + 3 H₂O", "free_energy_at_25_C_kJ_per_mol": {"ωB97M-V": -15.6, "PBE0-D3(BJ)": -15.8, "r²SCAN-D4": -32.1, "LC-ωPBE-D3(BJ)": -5.6, "ωB97M-V in C-PCM": -20.3}, "energy_without_thermal_terms_by_ωB97M-V_kJ_per_mol": -114.0, "centre": "Ge6", "centre's_charge": 1.69, "centre's_neighbours": [{"atoms": "Ge6–N5", "group": "NH₂(Ge), which leaves", "length_ang": 2.104, "bond_order": 0.43, "charge": -0.9, "hydrogen_bonds_accepted": 0}, {"atoms": "Ge6–O7", "group": "OH", "length_ang": 1.813, "bond_order": 0.71, "charge": -0.89, "hydrogen_bonds_accepted": 0, "angle_from_the_leaving_atom": 84}, {"atoms": "Ge6–O8", "group": "OH", "length_ang": 1.826, "bond_order": 0.67, "charge": -0.86, "hydrogen_bonds_accepted": 1, "angle_from_the_leaving_atom": 85}, {"atoms": "Ge6–O9", "group": "OH", "length_ang": 1.803, "bond_order": 0.73, "charge": -0.87, "hydrogen_bonds_accepted": 1, "angle_from_the_leaving_atom": 91}, {"atoms": "Ge6–O10", "group": "OH", "length_ang": 1.864, "bond_order": 0.63, "charge": -0.93, "hydrogen_bonds_accepted": 0, "angle_from_the_leaving_atom": 174}]}, {"point": "saddle 3", "what": "Between the two ends of its descents, H16 moves from O9 to O4.", "unstable_mode_per_cm": "340i", "that_mode_mostly_changes": ["O9–H16", "O4–H16"], "free_energy_at_25_C_kJ_per_mol": {"ωB97M-V": -3.2, "PBE0-D3(BJ)": -6.6, "r²SCAN-D4": -22.9, "LC-ωPBE-D3(BJ)": 5.2, "ωB97M-V in C-PCM": -11.5}, "energy_without_thermal_terms_by_ωB97M-V_kJ_per_mol": -89.8, "centre": "Ge6", "centre's_charge": 1.66, "centre's_neighbours": [{"atoms": "Ge6–N5", "group": "NH₂(Ge), which leaves", "length_ang": 2.235, "bond_order": 0.33, "charge": -0.91, "hydrogen_bonds_accepted": 0}, {"atoms": "Ge6–O7", "group": "OH", "length_ang": 1.819, "bond_order": 0.7, "charge": -0.9, "hydrogen_bonds_accepted": 0, "angle_from_the_leaving_atom": 81}, {"atoms": "Ge6–O8", "group": "OH", "length_ang": 1.835, "bond_order": 0.65, "charge": -0.86, "hydrogen_bonds_accepted": 1, "angle_from_the_leaving_atom": 82}, {"atoms": "Ge6–O9", "group": "O", "length_ang": 1.752, "bond_order": 0.89, "charge": -0.99, "hydrogen_bonds_accepted": 2, "angle_from_the_leaving_atom": 92}, {"atoms": "Ge6–O10", "group": "OH", "length_ang": 1.872, "bond_order": 0.62, "charge": -0.94, "hydrogen_bonds_accepted": 0, "angle_from_the_leaving_atom": 169}], "other_changing_bonds": [{"atoms": "O4–H16", "length_ang": 1.125, "bond_order": 0.51}, {"atoms": "O9–H16", "length_ang": 1.324, "bond_order": 0.33}]}, {"point": "intermediate 3", "what": "an adduct", "molecules": "Ge₂H₈NO₇⁻ + 3 H₂O", "free_energy_at_25_C_kJ_per_mol": {"ωB97M-V": -3.9, "PBE0-D3(BJ)": -5.2, "r²SCAN-D4": -20.3, "LC-ωPBE-D3(BJ)": 4.8, "ωB97M-V in C-PCM": -12.4}, "energy_without_thermal_terms_by_ωB97M-V_kJ_per_mol": -93.7, "centre": "Ge6", "centre's_charge": 1.66, "centre's_neighbours": [{"atoms": "Ge6–N5", "group": "NH₂(Ge), which leaves", "length_ang": 2.246, "bond_order": 0.33, "charge": -0.91, "hydrogen_bonds_accepted": 0}, {"atoms": "Ge6–O7", "group": "OH", "length_ang": 1.822, "bond_order": 0.7, "charge": -0.9, "hydrogen_bonds_accepted": 0, "angle_from_the_leaving_atom": 81}, {"atoms": "Ge6–O8", "group": "OH", "length_ang": 1.831, "bond_order": 0.66, "charge": -0.86, "hydrogen_bonds_accepted": 1, "angle_from_the_leaving_atom": 81}, {"atoms": "Ge6–O9", "group": "O", "length_ang": 1.751, "bond_order": 0.89, "charge": -0.97, "hydrogen_bonds_accepted": 3, "angle_from_the_leaving_atom": 91}, {"atoms": "Ge6–O10", "group": "OH", "length_ang": 1.871, "bond_order": 0.62, "charge": -0.94, "hydrogen_bonds_accepted": 0, "angle_from_the_leaving_atom": 169}]}, {"point": "saddle 4", "what": "Between the two ends of its descents, Ge6–N5 breaks.", "unstable_mode_per_cm": "68i", "that_mode_mostly_changes": ["N5–Ge6"], "free_energy_at_25_C_kJ_per_mol": {"ωB97M-V": -5.3, "PBE0-D3(BJ)": -4.0, "r²SCAN-D4": -18.2, "LC-ωPBE-D3(BJ)": 5.5, "ωB97M-V in C-PCM": -15.8}, "energy_without_thermal_terms_by_ωB97M-V_kJ_per_mol": -92.4, "note": "By ωB97M-V, with the thermal terms, it lies under a neighbouring minimum, and so is no barrier from that side.", "centre": "Ge6", "centre's_charge": 1.68, "centre's_neighbours": [{"atoms": "Ge6–N5", "group": "NH₂(Ge), which leaves", "length_ang": 2.56, "bond_order": 0.18, "charge": -0.94, "hydrogen_bonds_accepted": 0}, {"atoms": "Ge6–O7", "group": "OH", "length_ang": 1.81, "bond_order": 0.71, "charge": -0.89, "hydrogen_bonds_accepted": 0, "angle_from_the_leaving_atom": 76}, {"atoms": "Ge6–O8", "group": "OH", "length_ang": 1.818, "bond_order": 0.68, "charge": -0.85, "hydrogen_bonds_accepted": 1, "angle_from_the_leaving_atom": 77}, {"atoms": "Ge6–O9", "group": "O", "length_ang": 1.737, "bond_order": 0.93, "charge": -0.97, "hydrogen_bonds_accepted": 3, "angle_from_the_leaving_atom": 87}, {"atoms": "Ge6–O10", "group": "OH", "length_ang": 1.841, "bond_order": 0.67, "charge": -0.93, "hydrogen_bonds_accepted": 0, "angle_from_the_leaving_atom": 169}]}, {"point": "the products' complex", "molecules": "GeH₄NO₃⁻ + GeH₄O₄ + 3 H₂O", "free_energy_at_25_C_kJ_per_mol": {"ωB97M-V": -29.5, "PBE0-D3(BJ)": -36.5, "r²SCAN-D4": -48.1, "LC-ωPBE-D3(BJ)": -23.4, "ωB97M-V in C-PCM": -39.8}, "energy_without_thermal_terms_by_ωB97M-V_kJ_per_mol": -116.1, "centre": "Ge6", "centre's_charge": 1.76, "centre's_neighbours": [{"atoms": "Ge6–N5", "group": "NH₂(Ge), which leaves", "length_ang": 3.694, "bond_order": 0, "charge": -0.96, "hydrogen_bonds_accepted": 1}, {"atoms": "Ge6–O7", "group": "OH", "length_ang": 1.787, "bond_order": 0.75, "charge": -0.88, "hydrogen_bonds_accepted": 0}, {"atoms": "Ge6–O8", "group": "OH", "length_ang": 1.767, "bond_order": 0.8, "charge": -0.9, "hydrogen_bonds_accepted": 0}, {"atoms": "Ge6–O9", "group": "OH", "length_ang": 1.763, "bond_order": 0.81, "charge": -0.92, "hydrogen_bonds_accepted": 0}, {"atoms": "Ge6–O10", "group": "OH", "length_ang": 1.781, "bond_order": 0.76, "charge": -0.88, "hydrogen_bonds_accepted": 1}]}], "barrier": {"at_25_C_kJ_per_mol": {"ωB97M-V": 28.7, "PBE0-D3(BJ)": 24.3, "r²SCAN-D4": 17.7, "LC-ωPBE-D3(BJ)": 24.7, "ωB97M-V in C-PCM": 29.2}, "range_over_the_methods_kJ_per_mol": 11.5, "that_range_as_percent_of_ωB97M-V's_barrier": 40, "by_ωB97M-V_it_runs": "from intermediate 1 to saddle 2", "its_parts_by_ωB97M-V_kJ_per_mol": {"energy_in_a_vacuum": 50.4, "the_continuum": -8.2, "zero_point_energy": -14.0, "thermal_enthalpy": -1.6, "minus_T_times_entropy": 2.1}, "the_same_rise_by_the_structures'_B3LYP-D4_kJ_per_mol": 19.1}, "rates": [{"celsius": 25, "barrier_by_ωB97M-V_kJ_per_mol": 28.7, "log10_of_the_rate_per_second_with_1_mol_per_L_of_etchant": {"ωB97M-V": 7.8, "PBE0-D3(BJ)": 8.5, "r²SCAN-D4": 9.7, "LC-ωPBE-D3(BJ)": 8.5, "ωB97M-V in C-PCM": 7.7}, "log10_of_the_dilute_rate_constant_from_the_separate_reactants_by_ωB97M-V_L_per_mol_s": "so high that the reactants' meeting would limit it"}, {"celsius": 80, "barrier_by_ωB97M-V_kJ_per_mol": 29.2, "log10_of_the_rate_per_second_with_1_mol_per_L_of_etchant": {"ωB97M-V": 8.5, "PBE0-D3(BJ)": 9.1, "r²SCAN-D4": 10.2, "LC-ωPBE-D3(BJ)": 8.2, "ωB97M-V in C-PCM": 8.5}}], "net_reaction": {"about": "That bond's reaction with the neutral reagent, between separate molecules in the continuum with no explicit water, each at 1 mol/L but for water, which is pure. Against eight measured equilibria, ωB97M-V's net reactions are 28 kJ/mol (109%) too favourable for the four in which HF replaces a borate's OH, and 6 (47%) off on average for the rest.", "smiles": "O + [OH][Ge]([OH])([OH])[NH][Ge]([OH])([OH])[OH] >> [NH2][Ge]([OH])([OH])[OH] + [OH][Ge]([OH])([OH])[OH]", "free_energy_at_25_C_kJ_per_mol": {"ωB97M-V": -22.6, "PBE0-D3(BJ)": -20.3, "r²SCAN-D4": -25.4, "LC-ωPBE-D3(BJ)": -19.3, "CCSD(T)": -20.7, "ωB97M-V in C-PCM": -23.0}, "energy_without_thermal_terms_by_ωB97M-V_kJ_per_mol": -1.1}, "other_saddles_or_held_points": {"about": "These are the structures' own B3LYP-D4 energies, with no thermal terms, above the reactants' complex. None is on the paths above.", "list": [{"between": ["the products' complex", "intermediate 2"], "is_a_saddle": true, "energy_kJ_per_mol": 15.8, "changing_bonds_ang": ["N–Ge 2.66"]}, {"between": ["the reactants' complex", "intermediate 2"], "is_a_saddle": true, "energy_kJ_per_mol": 47.1, "changing_bonds_ang": ["O–H 1.34", "Ge–O 2.12", "O–H 1.11"]}, {"between": ["the reactants' complex", "an adduct"], "is_a_saddle": true, "energy_kJ_per_mol": 51.0, "changing_bonds_ang": ["Ge–O 2.56"]}]}, "starts_in_the_search": 9819, "series": ["M(OH)₃–NHM(OH)₃, in which what changes is the element M", "Ge(OH)₃–NHGe(OH)₃ with each etchant"], "structures_ang": {"the separate cluster": ["O 1.859 0.917 -0.217", "Ge 1.370 -0.513 0.744", "O 1.981 -0.471 2.413", "O 2.193 -1.984 0.176", "N -0.439 -0.484 0.628", "Ge -1.509 0.432 -0.521", "O -0.510 1.445 -1.589", "O -2.588 -0.574 -1.525", "O -2.645 1.405 0.446", "H 2.781 0.889 -0.519", "H 1.577 0.241 2.935", "H 1.927 -2.224 -0.727", "H -0.925 -1.120 1.261", "H 0.423 1.443 -1.276", "H -2.097 -1.132 -2.151", "H -3.398 1.728 -0.077"], "the reactants' complex": ["O 2.220 -0.346 1.996", "Ge 1.980 -0.167 0.221", "O 3.708 -0.285 -0.289", "O 1.196 1.317 -0.199", "N 1.116 -1.648 -0.457", "Ge -0.641 -1.870 -0.840", "O -1.638 -1.153 0.459", "O -1.047 -3.600 -1.010", "O -1.184 -1.227 -2.410", "O -0.489 1.385 -2.155", "O -2.445 1.371 -0.168", "O -0.447 -0.226 2.821", "O -0.470 2.248 1.561", "H 1.330 -0.355 2.423", "H 3.807 -0.150 -1.244", "H 0.234 1.364 -1.431", "H 1.724 -2.403 -0.773", "H -2.001 -0.260 0.205", "H -0.703 -4.134 -0.277", "H -0.944 -0.266 -2.466", "H -0.187 1.997 -2.841", "H -1.912 1.475 -0.987", "H -1.882 1.807 0.512", "H -0.852 -0.676 2.045", "H -0.495 0.723 2.567", "H 0.236 1.937 0.895", "H -0.216 3.139 1.842"], "saddle 1": ["O 2.841 0.463 2.466", "Ge 1.630 0.184 1.165", "O 2.729 -0.590 -0.025", "O 0.902 1.650 0.538", "N 0.293 -0.904 1.754", "Ge -1.527 -0.889 1.477", "O -2.632 0.176 2.459", "O -2.274 -1.777 0.082", "O -1.773 -2.326 2.644", "O -1.339 0.776 0.255", "O 1.368 -0.343 -2.485", "O -1.351 -0.441 -2.246", "O 1.612 2.277 -1.928", "H 2.418 0.742 3.293", "H 2.301 -0.627 -0.910", "H -0.296 1.279 0.373", "H 0.596 -1.692 2.325", "H -2.728 1.025 2.000", "H -2.073 -1.365 -0.782", "H -2.707 -2.576 2.691", "H -1.385 0.509 -0.690", "H 1.487 0.645 -2.430", "H 1.801 -0.620 -3.307", "H -1.769 -0.045 -3.025", "H -0.378 -0.457 -2.431", "H 1.348 2.095 -0.974", "H 0.905 2.833 -2.289"], "intermediate 1": ["O -2.976 0.337 -0.430", "Ge -1.447 1.126 -0.889", "O -1.683 2.159 -2.330", "O -0.983 2.286 0.399", "N -0.194 -0.132 -1.263", "Ge -0.072 -1.777 -0.395", "O 0.333 -3.314 -1.295", "O 1.792 -1.495 -0.145", "O -1.969 -2.123 -0.559", "O -0.319 -1.829 1.425", "O 0.132 0.759 2.369", "O 1.696 3.044 -0.272", "O 2.582 0.737 1.042", "H -2.782 -0.645 -0.419", "H -2.110 3.003 -2.113", "H -0.639 1.775 1.183", "H 0.726 0.291 -1.395", "H -0.475 -3.809 -1.499", "H 2.230 -2.293 0.184", "H -2.204 -2.353 -1.470", "H -1.235 -2.085 1.613", "H 1.059 0.843 2.049", "H -0.103 -0.162 2.104", "H 0.741 2.925 -0.086", "H 2.102 2.255 0.150", "H 3.453 0.608 1.445", "H 2.345 -0.132 0.598"], "saddle 2": ["O 1.460 -1.355 2.536", "Ge 0.351 -0.145 1.848", "O -0.991 -0.040 3.008", "O 1.231 1.400 1.774", "N -0.249 -0.649 0.159", "Ge 1.058 -1.277 -1.248", "O 1.776 -2.394 0.026", "O -0.417 -1.787 -2.198", "O 1.760 0.367 -1.526", "O 2.258 -2.037 -2.486", "O -1.796 1.191 -0.585", "O 0.370 2.610 -0.501", "O -2.972 1.370 1.775", "H 1.770 -1.895 1.769", "H -1.747 0.480 2.623", "H 0.944 1.950 1.003", "H -0.877 -1.448 0.312", "H 2.535 -2.869 -0.347", "H -0.128 -2.251 -2.999", "H 1.258 1.118 -1.147", "H 2.318 -1.488 -3.281", "H -2.246 0.969 -1.413", "H -1.023 0.247 -0.272", "H 0.345 3.525 -0.815", "H -0.550 2.214 -0.625", "H -2.627 1.308 0.833", "H -3.812 0.886 1.774"], "intermediate 2": ["O 2.283 -1.972 0.633", "Ge 0.788 -2.126 -0.321", "O 0.728 -3.907 -0.539", "O 0.615 -1.174 -1.740", "N -0.670 -1.663 0.847", "Ge -1.494 0.273 0.878", "O -2.924 -0.565 1.614", "O -0.065 0.705 1.930", "O -1.319 0.425 -0.910", "O -2.330 1.930 1.059", "O 2.070 1.081 -1.781", "O -0.195 2.785 -1.656", "O 2.514 0.725 0.922", "H 2.482 -1.009 0.783", "H 0.056 -4.167 -1.189", "H -0.625 -0.198 -1.294", "H -1.455 -2.283 0.620", "H -3.618 0.090 1.794", "H -0.204 1.596 2.288", "H -0.414 -1.895 1.813", "H -1.881 2.603 0.526", "H 1.557 0.222 -1.802", "H 1.371 1.769 -1.815", "H -0.696 1.965 -1.409", "H -0.584 3.076 -2.494", "H 1.598 0.774 1.281", "H 2.412 0.940 -0.039"], "saddle 3": ["O 2.237 -1.383 -0.339", "Ge 0.623 -1.637 -1.026", "O 0.717 -3.091 -2.053", "O 0.011 -0.336 -2.029", "N -0.637 -1.804 0.364", "Ge -1.651 0.042 1.114", "O -3.042 -1.121 1.253", "O -0.367 -0.106 2.417", "O -1.291 0.901 -0.370", "O -2.600 1.381 2.014", "O 1.797 1.576 -2.720", "O 0.836 2.567 -0.250", "O 2.058 0.683 1.369", "H 2.235 -0.608 0.295", "H 1.162 -3.831 -1.609", "H -0.624 0.260 -1.316", "H -1.402 -2.408 0.048", "H -3.802 -0.646 1.626", "H -0.580 0.532 3.117", "H -0.220 -2.271 1.175", "H -2.284 2.253 1.734", "H 1.156 0.835 -2.554", "H 1.462 2.027 -3.509", "H 0.007 2.011 -0.248", "H 1.232 2.375 -1.128", "H 1.240 0.376 1.828", "H 1.726 1.420 0.798"], "intermediate 3": ["O 0.443 -0.690 -2.309", "Ge 1.023 -1.915 -1.177", "O 2.667 -1.688 -0.575", "O 1.155 -3.492 -1.998", "N -0.205 -1.904 0.244", "Ge -1.076 0.043 0.950", "O -2.543 -1.023 1.126", "O 0.205 -0.167 2.242", "O -0.716 0.801 -0.587", "O -1.833 1.501 1.846", "O -2.171 2.987 -0.842", "O 1.489 2.278 -0.549", "O 2.660 0.400 1.098", "H -0.073 -0.027 -1.713", "H 2.723 -0.905 0.047", "H 0.349 -3.721 -2.487", "H -1.026 -2.454 -0.027", "H -3.246 -0.494 1.535", "H 0.082 0.536 2.900", "H 0.195 -2.375 1.062", "H -2.124 2.155 1.189", "H -1.627 2.141 -0.814", "H -3.020 2.726 -1.225", "H 0.641 1.738 -0.571", "H 1.829 2.247 -1.455", "H 1.836 0.170 1.590", "H 2.363 1.129 0.500"], "saddle 4": ["O 0.389 -0.742 -2.281", "Ge 1.036 -1.974 -1.184", "O 2.691 -1.675 -0.626", "O 1.257 -3.488 -2.112", "N -0.132 -2.041 0.248", "Ge -1.160 0.174 1.016", "O -2.516 -1.016 1.167", "O 0.143 -0.108 2.252", "O -0.751 0.803 -0.550", "O -1.953 1.602 1.867", "O -2.103 3.083 -0.804", "O 1.486 2.246 -0.600", "O 2.622 0.389 1.098", "H -0.111 -0.090 -1.678", "H 2.718 -0.913 0.019", "H 0.447 -3.751 -2.577", "H -0.977 -2.566 0.010", "H -3.277 -0.558 1.561", "H 0.052 0.564 2.949", "H 0.286 -2.492 1.065", "H -2.164 2.286 1.206", "H -1.605 2.214 -0.799", "H -2.955 2.881 -1.217", "H 0.631 1.720 -0.589", "H 1.816 2.165 -1.507", "H 1.790 0.173 1.582", "H 2.339 1.113 0.487"], "the products' complex": ["O 2.681 -1.397 -0.068", "Ge 1.116 -1.928 -0.766", "O 1.733 -3.257 -1.826", "O 0.247 -0.704 -1.628", "N 0.095 -2.561 0.657", "Ge -1.901 0.515 1.101", "O -3.428 0.096 1.930", "O -1.840 2.265 1.341", "O -1.996 0.018 -0.587", "O -0.508 -0.226 1.928", "O 1.203 1.685 -1.331", "O -0.658 3.531 -0.725", "O 1.950 0.957 1.252", "H 2.538 -0.580 0.467", "H 1.019 -3.662 -2.343", "H -1.093 -0.279 -0.980", "H -0.788 -2.971 0.342", "H -3.560 -0.864 1.990", "H -1.407 2.737 0.577", "H 0.590 -3.274 1.198", "H -0.296 -1.136 1.533", "H 0.857 0.741 -1.504", "H 1.881 1.856 -2.000", "H -1.283 3.612 -1.462", "H 0.021 2.874 -1.032", "H 1.085 0.605 1.562", "H 1.743 1.346 0.372"]}, "run_times": ["search by a learned potential (OrbMol-v2) plus a model of solvation (27 atoms): 704 s on 32 vCPUs (Intel Xeon).", "convergence of saddles, with the descents to their ends, by B3LYP-D4 in C-PCM water, in PySCF, 9 runs (27 atoms): 348 to 1,817 s each on 16 vCPUs (AMD EPYC).", "relaxation of the lowest candidates by B3LYP-D4 in C-PCM water, in PySCF, 5 runs (27 atoms): 413 to 816 s each on 16 vCPUs (AMD EPYC, Intel Xeon).", "vibrations by B3LYP-D4 in C-PCM water, in PySCF, 9 runs (27 atoms): 551 to 928 s each on 32 vCPUs (AMD EPYC, Intel Xeon).", "search by a learned potential (OrbMol-v2) plus a model of solvation, 2 runs (11 to 16 atoms): 162 to 298 s each on 16 vCPUs (AMD EPYC).", "relaxation of the lowest candidates by B3LYP-D4 in C-PCM water, in PySCF (16 atoms): 223 s on 8 vCPUs (AMD EPYC).", "vibrations by B3LYP-D4 in C-PCM water, in PySCF (16 atoms): 286 s on 16 vCPUs (AMD EPYC).", "relaxation of the lowest candidates by B3LYP-D4 in C-PCM water, in PySCF, 4 runs (3 to 11 atoms): 17 to 108 s each on 4 vCPUs (AMD EPYC, Intel Xeon).", "vibrations by B3LYP-D4 in C-PCM water, in PySCF, 4 runs (3 to 11 atoms): 7 to 147 s each on 4 vCPUs (AMD EPYC).", "search by a learned potential (OrbMol-v2) plus a model of solvation, 3 runs (3 to 10 atoms): 10 to 231 s each on 4 vCPUs (AMD EPYC, Intel Xeon).", "def2-TZVPD single points in PySCF, in four functionals in SMD water, and in ωB97M-V also in C-PCM and a vacuum, 9 runs (27 atoms): 669 to 1,188 s each on 8 vCPUs (AMD EPYC, Intel Xeon).", "def2-TZVPD single points in PySCF, in four functionals in SMD water, and in ωB97M-V also in C-PCM and a vacuum, 5 runs (3 to 16 atoms): 18 to 407 s each on 4 vCPUs (AMD EPYC, Intel Xeon)."]}